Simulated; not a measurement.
{"molecule": "TiMeF2", "what": "The cross section and rate for the ionisation of difluoro(methyl)titanium by electrons, with its polarisability, in the gas", "formula": "CH3F2Ti", "ligands": {"Me": "methyl"}, "about": "Each species is calculated as one molecule in vacuum, in its lowest form found. Molecules are chosen to fill series, and some have never been made.", "series": ["The ions of MMeF2, in the gas", "The ions of TiF2X, in the gas", "The ions of TiMeX2, in the gas", "The ions of TiMe₃₋ₙFₙ, in the gas", "The ions of TiMeFₙ, in the gas"], "method": {"structure": "The lowest form found of the neutral, a doublet, from starts that the learned potential OrbMol-v2 proposed. It was relaxed in ωB97X-D3(BJ), in PySCF.", "cross_section": "The binary-encounter-Bethe (BEB) model of Kim and Rudd (Phys. Rev. A 50, 3954), a formula with no fitted constant, on the binding and kinetic energies of Hartree–Fock orbitals from PySCF 2.15.1. Those are in def2-TZVP. The level with the largest share (54%) of the orbital that ωB97X-D3(BJ)'s ion lacks is moved to ωB97M-V's vertical ionisation energy, as is any that lies above that, and the others keep Hartree–Fock's energies, which are often too deep. The rates depend strongly on those levels, so they're rougher than the peak. It's the total over all the ions that a collision gives, but leaves out excitation followed by autoionisation. Orbitals of like energies are listed together. Atoms beyond Ne have that basis uncontracted, and SBKJC core potentials, after Huo and Kim (Chem. Phys. Lett. 319, 576). Ionisation from those cores is left out.", "on_G₀W₀'s_levels": "The same sum, on ωB97X-D3(BJ)'s orbitals in that basis, with their binding energies from PySCF's G₀W₀ (density-fitted, by analytic continuation), and with no level moved. Each estimates a band of the photoelectron spectrum, without spin–orbit coupling, though beyond about 20 eV a real band often breaks up into satellites. Levels that DFT puts deeper than 40 eV only keep DFT's energies, and are marked so. A level's make-up is Löwdin's, in the free atoms' orbitals. Each spin has levels of its own, which only roughly stand for the ion's multiplets.", "dipole_and_polarisability": "ωB97M-V without its VV10 term, in PySCF, with all electrons in x2c-TZVPPall and diffuse functions. The polarisability is the electronic part alone, from the dipole in small static fields."}, "checks_against_measurements": ["On 1 measured peak cross section of a transition metal's compound, BEB on Hartree–Fock's levels is off by 0.30 Å² (2.0%), but that is too few to judge. BEB on G₀W₀'s levels is off by 9.7%.", "The rates, and the cross sections away from the peak, aren't checked.", "On 23 measured first photoelectron bands of transition metals' compounds (mostly closed shells), G₀W₀ is off by a mean of 0.25 eV (2.6%) and at most 0.7 eV, which passes the limit of 5% that was set beforehand. Their deeper levels aren't checked.", "On 16 measured polarisabilities (of hydrides, halides, three metallocenes and OsO4), ωB97M-V is off by a mean of 0.31 Å³ (3.6%), which passes the limit of 6% that was set beforehand, as do its trends. It had no case like this one, so this counts as unchecked."], "vertical_ionisation_energy_eV": {"ωB97M-V": 8.87, "PBE0-D3(BJ)": 8.78, "r²SCAN-D4": 8.49, "B2GP-PLYP-D3(BJ)": 8.78, "CCSD(T)": 8.8}, "Hartree–Fock_orbitals_[binding_eV,kinetic_eV,electrons]": [[10.7, 40.0, 1], [11.3, 35.4, 1], [13.2, 94.9, 1, "moved to the ionisation energy"], [14.9, 25.9, 4], [16.8, 81.5, 4], [17.1, 79.7, 4], [17.6, 84.8, 2], [18.2, 84.0, 2], [25.0, 33.3, 2], [41.3, 107.3, 4], [49.8, 66.5, 1], [51.4, 65.3, 2], [53.0, 65.8, 3], [81.1, 37.2, 1], [83.0, 37.3, 1], [304.6, 435.9, 2], [714.5, 1013.4, 4]], "BEB_cross_section_Å²": {"10 eV": 0.0451, "12 eV": 0.226, "15 eV": 0.635, "20 eV": 2.04, "30 eV": 4.56, "50 eV": 6.9, "70 eV": 7.74, "100 eV": 7.96, "200 eV": 6.91, "500 eV": 4.39, "1000 eV": 2.75}, "its_peak": {"eV": 95, "Å²": 7.97}, "BEB_rate_coefficient_for_Maxwellian_electrons_m³_per_s": {"kT = 2 eV": {"value": 1.3e-16, "with_the_methods'_highest_and_lowest_ionisation_energies": [1.3e-16, 1.4e-16]}, "kT = 3 eV": {"value": 1.1e-15, "with_the_methods'_highest_and_lowest_ionisation_energies": [1.1e-15, 1.1e-15]}, "kT = 5 eV": {"value": 7.6e-15, "with_the_methods'_highest_and_lowest_ionisation_energies": [7.6e-15, 7.9e-15]}, "kT = 10 eV": {"value": 4.5e-14, "with_the_methods'_highest_and_lowest_ionisation_energies": [4.5e-14, 4.6e-14]}}, "on_G₀W₀'s_levels": {"G₀W₀_levels_[binding_eV,kinetic_eV,electrons,make-up]": [[8.9, 76.2, 1, "61% Ti 3d"], [10.5, 40.3, 1, "71% C 2p"], [10.6, 56.8, 1, "55% C 2p, 31% Ti 3d"], [14.2, 26.1, 2, "57% C 2p, 37% H 1s"], [14.2, 39.4, 2, "46% C 2p, 30% H 1s"], [14.7, 79.3, 4, "89% F 2p"], [15.0, 80.8, 4, "90% F 2p"], [15.4, 83.0, 2, "81% F 2p"], [15.8, 85.1, 2, "86% F 2p"], [22.0, 34.3, 2, "52% C 2s, 41% H 1s"], [35.5, 109.1, 4, "90% F 2s"], [44.4, 65.2, 2, "98% Ti 3p", "DFT's"], [45.6, 64.8, 4, "96% Ti 3p", "DFT's"], [70.3, 36.8, 2, "98% Ti 3s", "DFT's"], [278.9, 435.5, 2, "99% C 1s", "DFT's"], [673.2, 1012.9, 4, "100% F 1s", "DFT's"]], "BEB_cross_section_Å²": {"10 eV": 0.0509, "12 eV": 0.281, "15 eV": 0.785, "20 eV": 2.66, "30 eV": 5.45, "50 eV": 8.0, "70 eV": 8.9, "100 eV": 9.11, "200 eV": 7.85, "500 eV": 4.95, "1000 eV": 3.1}, "its_peak": {"eV": 93, "Å²": 9.13}, "BEB_rate_coefficient_for_Maxwellian_electrons_m³_per_s": {"kT = 2 eV": 1.6e-16, "kT = 3 eV": 1.3e-15, "kT = 5 eV": 9.5e-15, "kT = 10 eV": 5.4e-14}, "agreement": "Its first level, at 8.91 eV, is 1% above ωB97M-V's vertical ionisation energy. Its peak is 15% above that on Hartree–Fock's levels, and its rate at kT = 3 eV is 26% above theirs."}, "in_ωB97M-V": {"dipole_moment_D": 1.17, "mean_polarisability_Å³": 7.22}, "atoms_in_ωB97X-D3(BJ)_Å": "Ti 0.000 0.000 0.000; C -1.488 0.544 1.352; H -1.486 -0.101 2.235; H -2.461 0.426 0.854; H -1.398 1.587 1.670; F 0.830 1.326 -0.859; F 0.458 -1.725 -0.018", "run_times": ["ωB97X-D3(BJ) relaxations of a neutral species, with its vibrations, and its single points in four functionals and with spin–orbit coupling, and its ions at that structure, its Hartree–Fock orbitals and its dipole in small fields, in PySCF (7 atoms): 667 s on 4 vCPUs (AMD EPYC).", "ωB97X-D3(BJ) single points of a neutral and its cation, with the neutral's Hartree–Fock orbitals and G0W0 levels, in PySCF (7 atoms): 95 s on 4 vCPUs (Intel Xeon)."]}